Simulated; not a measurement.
{"film": "organosilicate glass (SiCOH) with CH₂ as a quarter of its bridges", "guest": "Ba", "charge": "+2", "method": "Plane-wave PAW DFT in our DFT code, at Γ, in fixed periodic cells with one added atom of the guest. Many starts were proposed by a learned potential, and r²SCAN found every structure here, with a cutoff of 330 eV, coarse grids and a held total spin. Energies are single points at those structures, with a free spin and the program's search for lower electronic states, in r²SCAN, r²SCAN+rVV10 and PBEsol at 570 eV, and in HSE06 and DD-PBE0 at 510 eV. (The cutoffs are smooth, and the program's warnings quote their upper ends, 10% higher.) Another method may prefer another site, spin or path than r²SCAN's. DD-PBE0 is PBE0 with 1/ε∞ of exact exchange, here 0.44. A full shell with a wide gap was tested for a magnetic state only in r²SCAN. There is no spin–orbit coupling, and no thermal or zero-point term. A cell's highest filled and lowest empty Kohn–Sham levels are given where they lie at the guest, shifted for its images, which can put them outside the gap.", "cells": "The film is modelled by 5 periodic cells, with no surface, which were chosen from 12 for a low energy and a wide gap. Each was built from chosen groups, with no dangling bond, by Wooten, Winer and Weaire's bond switching on our own rough springs, at a chosen 1.75 g/cm³, so its chemistry is assumed, and a deposited film has more defects. The learned potential PET-MAD-S 1.6 then relaxed each, with or without a brief anneal, and kept whichever of 50 or more local disturbances lowered it, and r²SCAN+rVV10 relaxed it to zero stress. This record uses 3 of them.", "check_against_measurements": "This film and charge haven't been checked. In the method's main check, which it missed, singly charged ions' barriers in SiO₂ and As₂Se₃ were about a quarter too low. Six looser comparisons were from 56% too low to 31% too high, and four disputed or doubtful measurements were missed by factors of 2 to 9.", "known_errors": "Cells' barriers scatter by a median 21% of their mean. A missed chain leaves a barrier too high, and a missed site too low. Searched twice as hard from another seed, 11 barriers under 2.8 eV moved by a mean of 7% (37% at worst). Higher ones are usually too high: 11 moved by a mean of 12% (39% at worst), mostly downwards. The RPA, at r²SCAN's structures, differed from 113 full shells' barriers by a mean of 4%, and VASP's r²SCAN from 14 barriers by 1%. In cells four times as large, 9 barriers at charge +1 moved by a mean of 1.4%, and 3 other saddles weren't found again. Real films have rarer and deeper traps, and other defects, than a few small cells do.", "film_alone": {"atoms_in_a_cell": {"Si": 32, "C": 16, "O": 48, "H": 32}, "density_g_per_cm3": 1.85, "r²SCAN_permittivity_at_Γ_as_a_median_of_three_cells": {"static": 3.51, "optical": 2.25}, "gap_at_Γ_eV": {"r²SCAN": 5.6, "r²SCAN+rVV10": 5.43, "PBEsol": 5.04, "HSE06": 6.34, "DD-PBE0": 8.67}}, "definitions": "A cell's barrier is the highest top on the lowest chain of hops found that takes the guest from its lowest site to a site at least 10 Å away, and counts from the lowest site. The search, in r²SCAN, pulled the guest from the low sites in many directions, ran elastic bands between some of them, converged the saddles that mattered, and relaxed to both sides of each. The other methods were run only at the first site and r²SCAN's one or two highest tops, so they can miss their own highest. It's that atom's own barrier, with no field and no other defect. The charge is the whole cell's, and the barrier has no correction for its images. The film's strain energy is that of its atoms as they stand, with the guest taken away, over the untouched film. Its lasting change compares the last site with the first, each emptied and relaxed. Two of the film's atoms count as bonded up to 0.33 Å over their covalent radii's sum, unless both are Si, Ge, B or P and they share two or more N, O or C neighbours. A bond is listed as broken or made only if their distance also changes by over 0.5 Å, and a metal's contacts with metals, Si or Ge aren't listed.", "this_charge's_mean_energy_over_the_stablest_at_mid-gap_eV": {"r²SCAN": 0.0, "HSE06": 0.0}, "mean_barrier_eV": {"r²SCAN": 1.59, "r²SCAN+rVV10": 1.62, "PBEsol": 1.54, "HSE06": 1.55, "DD-PBE0": 1.62}, "methods_spread_percent_of_r²SCAN's": 5, "methods_agree_on_the_cells'_order": true, "rates": {"about": "log₁₀ of the rate a second of such a move, from each method's mean barrier, with an assumed prefactor of 10¹³ a second, no field, and the film and the charge unchanged. An error of 0.2 eV is 1.5 powers of ten at 400 °C.", "100 °C": {"r²SCAN": -8.5, "r²SCAN+rVV10": -8.9, "PBEsol": -7.8, "HSE06": -7.9, "DD-PBE0": -8.9, "r²SCAN's_slowest_and_fastest_cells": [-16.1, -3.6]}, "400 °C": {"r²SCAN": 1.1, "r²SCAN+rVV10": 0.9, "PBEsol": 1.5, "HSE06": 1.4, "DD-PBE0": 0.9, "r²SCAN's_slowest_and_fastest_cells": [-3.1, 3.8]}}, "by_cell": {"cell 1": {"search": "183 pulls and 6 bands met 23 sites and 6 converged saddles, in 4,686 force calls, of which the last 3,719 gained little or nothing.", "barrier_eV": {"r²SCAN": 1.39, "r²SCAN+rVV10": 1.46, "PBEsol": 1.53, "HSE06": 1.34, "DD-PBE0": 1.41}, "r²SCAN": {"lowest_site": {"film's_bonds_changed": "none", "neighbours_Å": "O 2.75, O 2.83, O 2.83, O 2.85, O 2.86, O 2.90, O 2.99, O 3.09, O 3.18", "guest's_Bader_charge_e": 1.7, "cell's_moment_μB": 0, "film's_strain_energy_eV": 1.38, "atoms_within_3.6_Å_of_the_guest_xyz": "O -0.01 2.38 1.37; O 1.20 -0.68 -2.47; O 2.56 -1.21 0.04; O -1.32 -1.03 -2.31; O 0.07 -1.61 2.37; O -2.32 1.51 0.88; O 2.45 0.98 1.39; O 2.66 1.04 -1.19; H -2.67 -1.41 0.85; O -1.06 0.64 2.93; H -0.43 -3.15 -0.32; Si 3.21 0.28 0.13; Si -1.41 2.02 2.14; C -3.12 -1.09 -0.10; Si 2.09 0.70 -2.70; Si -2.37 -2.09 -1.52; Si -0.09 -1.19 -3.35"}, "highest_top": {"distance_from_the_lowest_site_Å": 8.7, "film's_bonds_changed_since_then": "none", "neighbours_Å": "O 2.67, H 2.83, O 2.94, H 3.03, O 3.09, O 3.17, O 3.33", "guest's_Bader_charge_e": 1.76, "cell's_moment_μB": 0, "lowest_empty_level": {"over_the_film's_valence_edge_eV": 2.83, "share_on_the_guest": 0.6}, "film's_strain_energy_eV": 0.9, "atoms_within_3.6_Å_of_the_guest_xyz": "O 0.25 -2.51 -0.88; H -2.45 -0.52 1.32; O 1.74 -0.92 -2.19; H -2.14 -2.10 0.48; O -0.80 -1.12 -2.76; H -2.22 2.13 0.73; O 2.18 -2.16 0.82; Si 0.52 -2.02 -2.44; H 2.21 0.29 2.45; O -0.14 -2.92 1.60; Si 0.98 -3.21 0.44; C -2.85 -1.52 1.06; H -1.16 2.52 2.14; H 0.30 1.28 -3.32"}, "hops": [{"top_eV": 0.93, "neighbours_at_the_top_Å": "O 2.55, O 2.57, O 2.60, O 2.71, H 3.00, O 3.03, O 3.21, O 3.27", "next_site_eV": 0.08, "neighbours_there_Å": "O 2.73, O 2.74, O 2.83, O 2.85, O 2.86, O 2.91, H 3.03, O 3.30", "guest_moves_Å": 4.5, "film's_largest_move_Å": 1.6, "lesser_sites_passed": 1}, {"top_eV": 0.83, "neighbours_at_the_top_Å": "O 2.61, O 2.69, O 2.84", "next_site_eV": 0.18, "neighbours_there_Å": "O 2.73, O 2.77, O 2.86, O 2.93, O 3.01, O 3.06, O 3.09, O 3.24", "guest_moves_Å": 4.0, "film's_largest_move_Å": 0.5}, {"top_eV": 1.39, "neighbours_at_the_top_Å": "O 2.67, H 2.83, O 2.94, H 3.03, O 3.09, O 3.17, O 3.33", "next_site_eV": 0.7, "neighbours_there_Å": "O 2.65, H 2.71, O 2.77, H 2.80, O 2.81, H 2.98, O 2.98, O 3.23", "guest_moves_Å": 5.6, "film's_largest_move_Å": 0.9, "lesser_sites_passed": 1}], "film's_bonds_changed_at_the_end": "none", "lasting_change_in_the_film_eV": 0.0}}, "cell 2": {"search": "162 pulls and 1 bands met 24 sites and 6 converged saddles, in 5,019 force calls, of which the last 3,651 gained little or nothing.", "barrier_eV": {"r²SCAN": 2.15, "r²SCAN+rVV10": 2.16, "PBEsol": 1.97, "HSE06": 2.1, "DD-PBE0": 2.17}, "r²SCAN": {"lowest_site": {"film's_bonds_changed": "none", "neighbours_Å": "H 2.69, O 2.69, O 2.83, O 2.85, O 2.96, O 3.03, O 3.06, O 3.26", "guest's_Bader_charge_e": 1.73, "cell's_moment_μB": 0, "film's_strain_energy_eV": 1.02, "atoms_within_3.6_Å_of_the_guest_xyz": "H 1.35 -2.25 -0.55; O -1.50 2.04 0.93; O 1.39 1.51 -1.95; O 0.28 -0.65 -2.77; O -2.43 1.17 -1.21; O 2.96 -0.07 -0.62; O 0.86 2.48 1.56; H -0.19 -3.14 -0.75; O 2.63 0.73 1.79; C 0.79 -2.94 -1.19; O 2.70 -1.81 1.28; Si 0.64 0.89 -3.32; Si 3.40 -0.39 0.92; Si 2.97 1.39 -1.43; Si -2.78 2.27 -0.06"}, "highest_top": {"distance_from_the_lowest_site_Å": 6.8, "film's_bonds_changed_since_then": "none", "neighbours_Å": "H 2.51, O 2.61, O 2.62, O 2.68, O 2.82, H 2.88", "guest's_Bader_charge_e": 1.68, "cell's_moment_μB": 0, "lowest_empty_level": {"over_the_film's_valence_edge_eV": 2.96, "share_on_the_guest": 0.29}, "film's_strain_energy_eV": 1.99, "atoms_within_3.6_Å_of_the_guest_xyz": "H -0.46 0.56 -2.41; O -1.42 -0.40 2.15; O 0.98 0.34 2.41; O 2.32 -1.08 0.78; O 1.27 -2.23 -1.17; H 0.24 2.83 0.50; C -0.59 -0.45 -2.80; H 2.77 1.60 0.36; Si -0.47 0.49 3.21; Si 0.69 -1.85 -2.68; Si 2.19 -0.81 2.43; O -2.69 -2.06 0.58; Si -2.91 -0.93 1.73; Si 2.75 -2.27 -0.30"}, "hops": [{"top_eV": 2.15, "neighbours_at_the_top_Å": "H 2.51, O 2.61, O 2.62, O 2.68, O 2.82, H 2.88", "next_site_eV": 0.87, "neighbours_there_Å": "H 2.61, H 2.65, O 2.77, O 2.80, O 2.94, O 2.99, O 3.08", "guest_moves_Å": 9.7, "film's_largest_move_Å": 1.4, "lesser_sites_passed": 3}, {"top_eV": 1.09, "neighbours_at_the_top_Å": "H 2.54, H 2.70, O 2.72, O 2.83, H 2.84, O 2.90, O 2.94, O 3.21", "next_site_eV": 0.74, "neighbours_there_Å": "O 2.57, O 2.84, O 2.85, H 2.92, O 2.92", "guest_moves_Å": 3.6, "film's_largest_move_Å": 0.9}], "film's_bonds_changed_at_the_end": "none", "lasting_change_in_the_film_eV": 0.0}}, "cell 3": {"search": "166 pulls and 5 bands met 16 sites and 5 converged saddles, in 4,531 force calls, of which the last 3,745 gained little or nothing.", "barrier_eV": {"r²SCAN": 1.23, "r²SCAN+rVV10": 1.23, "PBEsol": 1.11, "HSE06": 1.22, "DD-PBE0": 1.29}, "r²SCAN": {"lowest_site": {"film's_bonds_changed": "none", "neighbours_Å": "O 2.55, O 2.62, O 2.62, O 2.67, O 2.75, H 3.05, H 3.05, O 3.06", "guest's_Bader_charge_e": 1.68, "cell's_moment_μB": 0, "film's_strain_energy_eV": 1.08, "atoms_within_3.6_Å_of_the_guest_xyz": "O 0.74 -2.09 -1.26; O 1.32 1.55 -1.64; O -1.88 0.32 1.80; O 0.53 0.55 2.56; O -1.11 2.26 -1.12; H -0.65 -2.42 1.75; H -2.00 -2.06 -1.03; O 2.56 -0.61 1.56; H 1.10 -2.56 1.48; Si -1.00 0.84 3.08; C 0.13 -3.08 1.35; Si 0.15 2.62 -2.13; Si -0.05 -3.39 -0.49; H -3.29 0.14 -1.07"}, "highest_top": {"distance_from_the_lowest_site_Å": 4.9, "film's_bonds_changed_since_then": "none", "neighbours_Å": "O 2.53, O 2.57, O 2.61, O 2.64, O 2.80, O 2.89, O 3.11", "guest's_Bader_charge_e": 1.67, "cell's_moment_μB": 0, "film's_strain_energy_eV": 1.58, "atoms_within_3.6_Å_of_the_guest_xyz": "O 1.31 0.17 2.16; O -0.05 2.48 -0.64; O 0.10 -2.38 -1.08; O -2.27 1.16 -0.66; O 0.96 -2.22 1.41; O -2.07 -1.18 -1.64; O 0.07 -0.64 -3.04; Si -0.77 -1.87 -2.38; Si -1.68 2.68 -0.46; Si 1.16 -3.04 0.01; Si 0.96 -1.32 2.81; Si 1.29 1.73 2.73; Si -3.03 0.15 -1.73; O -0.30 2.08 2.84"}, "hops": [{"top_eV": 0.59, "neighbours_at_the_top_Å": "H 2.50, O 2.53, O 2.65, O 2.66, H 2.91, O 3.05, O 3.19, O 3.26", "next_site_eV": 0.14, "neighbours_there_Å": "O 2.61, H 2.73, O 2.73, O 2.81, O 2.82, H 2.96, O 2.97, O 3.13", "guest_moves_Å": 2.7, "film's_largest_move_Å": 0.6}, {"top_eV": 1.23, "neighbours_at_the_top_Å": "O 2.53, O 2.57, O 2.61, O 2.64, O 2.80, O 2.89, O 3.11", "next_site_eV": 0.26, "neighbours_there_Å": "O 2.68, O 2.75, O 2.80, H 2.81, O 2.82, O 2.84, O 2.93, O 3.02", "guest_moves_Å": 5.0, "film's_largest_move_Å": 1.0, "lesser_sites_passed": 1}, {"top_eV": 0.69, "neighbours_at_the_top_Å": "O 2.72, O 2.76, O 2.84, O 2.88, H 3.02, O 3.04, O 3.14, O 3.21", "next_site_eV": 0.23, "neighbours_there_Å": "O 2.58, O 2.77, O 2.85, O 2.90, H 2.93, O 3.00, O 3.08", "guest_moves_Å": 4.1, "film's_largest_move_Å": 0.9, "lesser_sites_passed": 1}, {"top_eV": 0.67, "neighbours_at_the_top_Å": "O 2.52, O 2.61, O 2.86", "next_site_eV": 0.2, "neighbours_there_Å": "O 2.62, O 2.72, O 2.72, O 3.17, O 3.18, O 3.35", "guest_moves_Å": 3.3, "film's_largest_move_Å": 0.6}], "film's_bonds_changed_at_the_end": "none", "lasting_change_in_the_film_eV": 0.0}}}, "run_times": ["further relaxations at one charge, in r²SCAN at the searches' cutoff, in our DFT code, 3 runs (129 atoms): 691 to 1,232 s each on 8 vCPUs (AMD EPYC, AMD EPYC 9755, Intel Xeon).", "a stretch of the search for hops, in r²SCAN at the searches' cutoff, in our DFT code, 3 runs (129 atoms): 5,015 to 7,308 s each on 16 vCPUs (AMD EPYC, Intel Xeon, Intel Xeon 6975P-C).", "single points in r²SCAN, with the search for lower states, in our DFT code, 7 runs (128 to 129 atoms): 85 to 387 s each on 8 vCPUs (AMD EPYC, Intel Xeon).", "single points in r²SCAN, then r²SCAN+rVV10, then PBEsol, with the search for lower states, in our DFT code, 6 runs (129 atoms): 90 to 210 s each on 8 vCPUs (AMD EPYC, Intel Xeon).", "single points in HSE06, then DD-PBE0, with the search for lower states, in our DFT code, 6 runs (129 atoms): 15 to 18 s each on one H100.", "relaxations of the film with the guest taken out, in r²SCAN at the searches' cutoff, in our DFT code, 3 runs (128 atoms): 168 to 443 s each on 4 vCPUs (AMD EPYC, Intel Xeon)."]}